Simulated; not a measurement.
{"formula": "MgTe2O5", "space_group": "Pbcn", "property": "point defect", "of": {"defect": "Mg on Te's site"}, "method": {"name": "r²SCAN supercell at one k-point, searched from several starting structures in PBEsol, corrected for its size, and set against HSE06's band edges", "program": "VASP 6.6.1, with our DFT code for the band edges and the permittivity, and pydefect 0.10.1 for the correction", "known_error": "This sort of defect wasn't checked systematically, but donors' levels deeper than 0.1 eV were 0.4 eV from measured ones on average, and anion vacancies' 0.6 eV, and localised holes were up to 0.8 eV too deep; formation energies were 0.5 eV off for Schottky and Frenkel pairs, nearly all in halides, and a like calculation of neutral oxygen vacancies was 0.8 eV off."}, "notes": ["Charges from +2 to −2 were calculated, in a supercell of 128 atoms whose images lie 12.9 Å apart. There, at one mean-value k-point, away from Γ, VASP relaxed 16 defect structures with PBEsol, and then, with r²SCAN, the best at each charge that the defect held. A relaxation stops, often at its first step in the second functional, once it is predicted to gain under 4 meV more in the first or 8 meV in the second, and that gain is counted. One that runs out of steps may have up to 50 meV left. The size correction (after Kumagai and Oba) uses a static permittivity of 8 to 21 by axis.", "The remaining notes are on the crystal's structure and ground state.", "The gap in r²SCAN is typically 20 to 30% too narrow, by our tests."], "caution": "Some of these results are doubtful; see the notes after them.", "values": {"host_band_gap_eV": 3.37, "stable_charges": [0, -1, -2], "further_charges_may_be_stable": true, "transition_levels": [{"charges": "0/-1", "above_valence_band_eV": null, "below_conduction_band_eV": null}, {"charges": "-1/-2", "above_valence_band_eV": 1.47, "below_conduction_band_eV": 1.9, "kind": "hole localised at the defect"}], "formation_energy_with_fermi_level_at_valence_band_top_eV": {"0": null, "-1": 3.39, "-2": 4.86}, "formation_energy_with_fermi_level_in_mid_gap_eV": 1.5, "growth_for_these_energies": {"favours_the_defect": "most", "chemical_potentials_from_elements_at_0_K_eV": {"Mg": -5.46, "Te": -0.97}, "in_equilibrium_with": ["the phases into which the crystal would decompose, in its place", "O₂ gas at 1000 K and 1 bar", "solid TeO₂ from the Materials Project", "solid Mg₂Te₃O₈ from the Materials Project"]}, "opposite_growth": {"chemical_potentials_from_elements_at_0_K_eV": {"Mg": -4.98, "Te": 0.0}, "in_equilibrium_with": ["the phases into which the crystal would decompose, in its place", "elemental Te", "solid TeO₂ from the Materials Project", "solid Mg₂Te₃O₈ from the Materials Project"], "adds_to_formation_energy_eV": 0.49}, "unpaired_electrons": {"-1": 1, "-2": 0}, "capture_of_a_carrier": {"charge_before": -1, "captures": "electron", "zero_phonon_line_eV": 1.9, "relaxation_energy_eV": 0.9, "mean_phonon_energy_meV": 54, "huang_rhys_factor": 16.7, "classical_barrier_to_nonradiative_capture_eV": 0.28, "emission_peak_if_radiative_eV": 1.0, "emission_width_at_300_K_eV": 0.59}}, "structure": {"cell": {"a": 7.291, "b": 10.697, "c": 5.988}, "sites": [["Mg", "4c", 0, 0.0574, 0.25], ["Te", "8d", 0.1347, 0.3455, 0.009], ["O", "4c", 0, 0.4372, 0.25], ["O", "8d", 0.1485, 0.066, 0.5504], ["O", "8d", 0.1897, 0.2051, 0.1832]], "relaxed_in": "r²SCAN", "starting_structure": "a measured one from the Crystallography Open Database"}, "ground_state": {"method": "r²SCAN", "program": "our DFT code", "energy_above_hull_meV_per_atom": 10, "magnetic_order": "none"}, "notes_on_the_results": {"notes": ["Aligned by the mean electrostatic potential, HSE06's valence-band top lies 0.41 eV below r²SCAN's, and its conduction-band bottom 0.24 eV above r²SCAN's, whose gap is 2.72 eV with the supercell's settings. These values leave out spin–orbit coupling, which narrows the ground state's gap by 0.05 eV. Unless it is said below, a deep level stays put while those edges move, so its depth changes by that edge's shift.", "The level (0/−1) isn't given: a further hole may well be held like the one before it, but this method can't show how deeply. At the level (−1/−2) the hole is localised on a single O (one with 3 Mg neighbours). Its energy is taken from the orbital that it empties, in the distorted cell with that orbital filled, since r²SCAN would spread it out, and moves with the valence-band top from r²SCAN to HSE06. It isn't known whether the defect can turn positive.", "At a charge of −2, it has 4 O at 1.85 to 2.11 Å, where Te had 3 O at 1.86 to 2.00 Å, and lies 0.3 Å off the site. At a charge of −1 the defect has the localised hole. 90% of its orbital is on one O. The O's 3 bonds to Mg, of 1.85 to 1.94 Å, lengthen by 0.10 Å. The O moves 0.26 Å relative to those neighbours.", "At a charge of 0 it or the atoms near it can rearrange, but the best such structure that was found misses being stable by 0.72 eV where it comes nearest: it has 5 O at 1.98 to 2.11 Å, where Te had 3 O at 1.86 to 2.00 Å, and lies 0.6 Å off the site, and one O atom has moved 1.3 Å off its site, and two O have formed a bond of 1.52 Å.", "These energies put the crystal 11 meV per atom above its competing phases of other formulas, which is within the functional's error, so it is taken as level with them, which narrows the chemical potentials' range or fixes them.", "At a charge of −1 the defect can capture an electron from the conduction-band bottom, which frees 1.90 eV. The atoms then move, by 3.1 amu^½ Å in mass-weighted distance, and give 0.90 eV to phonons, so the emission peaks at 1.00 eV. Of that relaxation, 0.25 eV is the correction for the cell's size, mostly for the ions' polarisation beyond it. The motion and its forces are only those within the cell. By the forces that set off that motion, the phonons' mean energy is 54 meV, and so the Huang–Rhys factor is 17. That makes the band 0.52 eV wide at half its height in the cold, and 0.59 eV at 300 K. The two states' parabolas cross 0.28 eV up, which is the classical barrier to capture without light. Any error in HSE06's gap passes into these energies. Stiff modes rule the phonons' mean energy, so the Huang–Rhys factor is a lower bound. The electron is taken from its band's edge, though by this method it first traps itself in this crystal, by 0.65 eV, which would lower the zero-phonon line by as much. In our tests in GaN, this method's emission peaks were 0.15 to 0.9 eV too low.", "These further numbers aren't settled. A state at a charge of +1 isn't counted, since this method can't put a further, loosely held hole on the same footing as the trapped first one. If it is counted, then by r²SCAN's own states, at +1, 0 and −2, without the trapped one, (+1/0) lies 0.40 eV above the valence-band top, and (0/−2) lies 0.40 eV above the valence-band top.", "These numbers aren't settled, and are only for information. With the Fermi level at the valence-band top, the formation energy came out at 3.35 eV or less at a charge of 0. A bound isn't a run's energy, but that of the next charge with a weakly bound carrier added.", "O₂ is taken as no richer than at 1000 K and 1 bar, and all else is at 0 K. With the Fermi level less than 0.94 eV below the conduction-band bottom its energy is below zero, so it would form until it had pushed the Fermi level back.", "Only the nearest neighbours are listed, so longer bonds may be left out. HSE06 often makes so wide a gap too narrow, by a few tenths of an eV or, in the widest, by over 2 eV, so levels may lie further from one edge or both than is given, and one just inside the true gap may be missed. The edges' error also passes into the formation energies of charged states, and of those with a shallow or localised carrier."]}, "run_times": {"this_property": ["Our DFT code, r²SCAN single point (32 atoms, 24 k-points): 17 s on 4 vCPUs (AMD EPYC).", "Our DFT code, HSE06 single point with band energies (32 atoms, 24 k-points, bands at 1 k-point): 3.0 min on 16 vCPUs (AMD EPYC).", "Our DFT code, r²SCAN single point with band energies (32 atoms, 54 k-points, bands at 4 k-points): 11 s on 16 vCPUs (AMD EPYC).", "Our DFT code, r²SCAN DFPT Γ-point phonons, permittivity and Born charges with their ground state (32 atoms, 36 k-points, further k-points of its own for the field's response): 3.0 min on 16 vCPUs (Intel Xeon).", "pydefect, finite-size charge corrections, 22 runs: 2 to 4 s each on 4 vCPUs, summing to 66 s.", "Its runs, timed or not, include those on the perfect crystal, and any on an element, but not those behind its hull of competing phases."]}}